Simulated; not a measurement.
{"formula": "Ti4WIr3", "space_group": "P4/mmm", "property": "orbital make-up of the electronic states", "method": {"name": "r²SCAN, with Löwdin's projections of the states", "program": "our DFT code", "known_error": "In our tests on 61 crystals, our DFT code and VASP agreed within 0.05 eV on a centre and 1 point on a share nine times in ten, but another choice of orbitals often changes a share by 10 to 60% of itself, and typically moves a centre by 0.1 eV, or by 0.3 for an early metal's d and 0.7 for a metal's p."}, "notes": ["Our DFT code projects the states on free atoms' orbitals, made orthogonal by Löwdin's method, and our own script averages over energy, so counts and shares are approximate.", "A shell's centre is the mean energy of the middle 80% of its filled states, over all its element's atoms, and its marks are the means around their 10% and 90% points. Its count includes its share of the bonds, so a formally empty shell has one too.", "Energies are from the Fermi level, and states are counted down to −12 eV, or −17 for Ti 3d and W 5d. A shell may have gaps between its marks, so its centre is a mean and needn't be a level. Weight in a distant band can pull a mark far out, and the centre too.", "Densities of states are of both spins, and are converged to about 5%, except beside narrow peaks and in dips. Those at the Fermi level are averaged over about 0.1 eV, so beside a steep edge they take in its tail.", "The rest of the states lies in shells that aren't named, such as most elements' outer s, or in no orbital, as between the atoms. Most metals' empty p shells aren't projected on, so their neighbours' counts and shares take in part of that weight.", "These states are calculated without spin–orbit coupling, which would split Ir 5d and W 5d."], "caution": "The crystal's structure or ground state is in some doubt; see the notes after the results.", "structure": {"cell": {"a": 3.137, "c": 12.281}, "sites": [["Ti", "2g", 0, 0, 0.124], ["Ti", "2g", 0, 0, 0.3751], ["W", "1c", 0.5, 0.5, 0], ["Ir", "1d", 0.5, 0.5, 0.5], ["Ir", "2h", 0.5, 0.5, 0.2564]], "relaxed_in": "r²SCAN", "starting_structure": "a guess, made by putting other elements into a known structure and scaling its cell"}, "values": {"filled_shells": {"Ti 3d": {"electrons_per_atom": 2.8, "centre_eV": -2.78, "lower_mark_eV": -5.4, "upper_mark_eV": -0.5}, "W 5d": {"electrons_per_atom": 5.2, "centre_eV": -2.03, "lower_mark_eV": -4.1, "upper_mark_eV": -0.6}, "Ir 5d": {"electrons_per_atom": 8.0, "centre_eV": -3.89, "lower_mark_eV": -5.5, "upper_mark_eV": -2.0}}, "states_at_the_fermi_level_per_eV_per_atom": 0.79, "mean_states_per_eV_per_atom_in_ranges_from_the_fermi_level": {"−1.5 to 0 eV": 0.61, "−0.3 to 0 eV": 0.67, "0 to 0.3 eV": 0.97, "0 to 1.5 eV": 1.35}, "shares_at_the_fermi_level_percent": {"Ti 3d": 45, "Ir 5d": 34, "W 5d": 11, "the rest": 11}, "states_at_the_fermi_level_per_eV_per_atom_of_its_element": {"Ti 3d": 0.71, "W 5d": 0.67, "Ir 5d": 0.72}}, "ground_state": {"method": "r²SCAN", "program": "our DFT code", "energy_above_hull_meV_per_atom": 74, "magnetic_order": "none"}, "notes_on_the_results": {"notes": ["Within 1.5 eV of the Fermi level the density of states, per eV and atom and averaged over about 0.1 eV, is highest (1.71) at +1.20 eV. Within 1.5 eV of the Fermi level it is lowest (0.46) at −0.35 eV.", "The remaining notes are on the crystal's structure and ground state.", "The crystal lies 74 meV per atom above another structure of this formula, one from Alexandria in space group I4/mmm."]}, "run_times": {"this_property": ["Our DFT code, r²SCAN single point with density of states (8 atoms, 363 k-points, 2,646-point k-mesh for the density of states): 7 s on 16 vCPUs (AMD EPYC)."]}}